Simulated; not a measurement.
{"formula": "Zn2GaTaN4", "space_group": "Pmn2_1", "property": "electronic permittivity and Born charges", "method": {"name": "HSE06 perturbation theory, with the ions held, on the structure from r²SCAN", "program": "dft", "known_error": "In our tests of HSE06 on 19 crystals without moments, the electronic permittivity was typically 2% from the measured one, and at worst 35% too low."}, "notes": ["The indices and the reflectance, at normal incidence, hold well below the gap and above the vibrations, and the polarisability is by Clausius and Mossotti's relation. A single permittivity is a mean over directions, and the single index and the reflectance follow from the mean electronic permittivity. The principal indices are listed lowest first, and the birefringence is their spread.", "Tensors have x along a and y in the plane of a and b, and a Born tensor is that of the atom at its site's listed position, with a row for each direction of the field. An element's sites are numbered in the structure's order.", "The structure's stability wasn't tested in HSE06.", "The values leave out spin–orbit coupling.", "The remaining notes are on the crystal's structure and ground state.", "The gap in r²SCAN is typically 20 to 30% too narrow, by our tests."], "structure": {"cell": {"a": 6.546, "b": 5.661, "c": 5.277}, "sites": [["Zn", "4b", 0.2498, 0.1685, 0], ["Ga", "2a", 0, 0.6732, -0.0002], ["Ta", "2a", 0, 0.3335, 0.5006], ["N", "2a", 0, 0.3498, 0.134], ["N", "2a", 0, 0.6536, 0.6306], ["N", "4b", 0.2503, 0.1735, 0.6117]], "relaxed_in": "r²SCAN", "starting_structure": "a calculated one from the Alexandria database"}, "values": {"electronic_permittivity": 5.61, "refractive_index": 2.37, "principal_refractive_indices": [2.328, 2.361, 2.416], "birefringence": 0.088, "reflectance_below_the_gap": 0.165, "electronic_polarisability_Å3_per_formula_unit": 14.1, "electronic_permittivity_tensor": [[5.57, 0, 0], [0, 5.42, 0], [0, 0, 5.84]], "born_charges_e": [{"site": "Zn", "mean": 2.08, "tensor": [[1.81, -0.08, 0.13], [0.17, 2.3, 0], [-0.19, 0.18, 2.15]]}, {"site": "Ga", "mean": 2.93, "tensor": [[3.43, 0, 0], [0, 2.3, 0.12], [0, -0.49, 3.06]]}, {"site": "Ta", "mean": 3.92, "tensor": [[3.98, 0, 0], [0, 3.46, 0.05], [0, 0.22, 4.33]]}, {"site": "N1", "mean": -2.78, "tensor": [[-1.99, 0, 0], [0, -1.97, 0.15], [0, 0.2, -4.39]]}, {"site": "N2", "mean": -2.68, "tensor": [[-2.04, 0, 0], [0, -3.37, -0.61], [0, -0.77, -2.63]]}, {"site": "N3", "mean": -2.78, "tensor": [[-3.49, 0.75, -0.47], [0.44, -2.51, 0.29], [-0.41, 0.18, -2.33]]}]}, "ground_state": {"method": "r²SCAN", "program": "dft", "energy_above_hull_meV_per_atom": 2, "magnetic_order": "none"}, "run_times": {"this_property": ["HSE06 single point (16 atoms, 3×3×3 k-mesh): 13 s on 16 vCPUs (AMD EPYC).", "HSE06 DFPT permittivity and Born charges with their ground state (16 atoms, 3×3×3 k-mesh, further k-points of its own for the field's response): 78 s on 16 vCPUs (AMD EPYC).", "Together these used 24 vCPU-minutes."]}}